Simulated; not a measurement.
{"formula": "FeSO4·H2O", "space_group": "C2/c", "property": "relaxed structure and ground state", "method": {"name": "r²SCAN0", "program": "dft", "in_general": "The crystal is relaxed with density functional theory in a plane-wave PAW code, using r²SCAN0, a hybrid of r²SCAN with a quarter of exact exchange, with spin. DFT starts from a learned potential's guess (PET-MAD or PET-OMat) where that lies near the starting structure, and from the starting structure too where the guess goes far. A few collinear magnetic orders are tried wherever a moment survives, and the relaxation keeps the starting symmetry unless such an order lowers it. All this is at 0 K, for perfectly ordered crystals, without zero-point energy, spin–orbit coupling, a Hubbard U or long-range dispersion forces. Here r²SCAN relaxes each crystal first and searches its magnetic orders. r²SCAN0 then relaxes it again on a coarser k-mesh, and its energy is corrected to the usual mesh by the change that r²SCAN shows between the two. In HSE06, where we tested it, that leaves an error of about 2 meV per atom in an insulator, and up to 20 in a metal. Where both functionals give a crystal no moments and a gap of over 0.15 eV, and r²SCAN shows that the coarser mesh displaces its structure, that is corrected in the same way."}, "structure": {"cell": {"a": 6.958, "b": 7.634, "c": 7.599, "beta": 115.97}, "sites": [["Fe", "4c", 0.25, 0.25, 0], ["H", "8f", 0.0851, 0.0332, 0.7072], ["S", "4e", 0, 0.4099, 0.25], ["O", "4e", 0, 0.8924, 0.25], ["O", "8f", 0.0186, 0.3018, 0.1008], ["O", "8f", 0.1909, 0.4765, 0.8399]], "relaxed_in": "r²SCAN0", "starting_structure": "a measured one from the Crystallography Open Database", "before_relaxation": {"space_group": "C2/c", "cell": {"a": 7.116, "b": 7.518, "c": 7.599, "beta": 116.31}, "sites": [["Fe", "4c", 0.25, 0.25, 0], ["H", "8f", 0.0475, 0.0166, 0.6871], ["S", "4e", 0, 0.3962, 0.25], ["O", "4e", 0, 0.8989, 0.25], ["O", "8f", 0.0289, 0.2839, 0.1058], ["O", "8f", 0.1868, 0.4918, 0.8499]]}}, "values": {"volume_Å3_per_atom": 10.08, "density_g_per_cm3": 3.11, "formation_energy_eV_per_atom": -1.542, "band_gap_eV": 5.74, "least_direct_gap_eV": 5.74, "magnetic_order": "antiferromagnetic", "net_spin_moment_μB_per_formula_unit": 0.0, "largest_atomic_spin_moment_μB": 3.5}, "measured": ["Measured at 298 K: a = 7.116 Å, b = 7.518 Å, c = 7.599 Å and β = 116.31° (Kaduk, Acta Crystallographica B, 2002; COD 2103101). The relaxed volume is 0.4% smaller. In the measured cell, the relaxed fractional coordinates put every atom but H within 0.15 Å of its measured place, and every H within 0.28 Å. A measured place of H is often rough, above all where it was found with X-rays, which hardly see H and put it too near the atom that it is bonded to."], "notes_on_the_results": {"notes": ["Relaxed FeSO₄·H₂O: space group C2/c, 18 atoms in the primitive cell, 10.08 Å³ per atom, 3.11 g/cm³", "Neighbours: Fe has 6 O (2 at 2.05, 2 at 2.10 and 2 at 2.22 Å) [FeO₆ octahedron, angles 86 to 94°]. H has 1 O at 0.97 Å, and faces 1 O at 1.80 Å (O–H···O 156°). S has 4 O (2 at 1.45 and 2 at 1.48 Å). O1 has 2 H at 0.97 Å (109° apart) and 2 Fe at 2.22 Å (Fe–O–Fe 121°). O2 has 1 S at 1.45 Å and 1 Fe at 2.10 Å (S–O–Fe 137°). O3 has 1 S at 1.48 Å and 1 Fe at 2.05 Å (S–O–Fe 132°). The shortest Fe–Fe distance is 3.87 Å.", "DFT ends in this structure both from the starting structure and from a learned potential's guess. Those two relaxations were in r²SCAN, from whose result r²SCAN0 went on.", "Formation energy: −1.542 eV per atom, from ferromagnetic bcc Fe (space group Im-3m), H₂ molecules, orthorhombic S₈ (space group Fddd) and O₂ molecules.", "Magnetism: antiferromagnetic, with no net moment. Spins are opposed in all of the Fe–Fe pairs at 3.87 Å and in all at 5.16 Å. The spins form alternating (100) layers, 3.1 Å apart. The moments within atomic spheres, whose radii are about 0.4 of each atom's shortest bond and so grow with it, are Fe ±3.50 μB. r²SCAN searched the magnetic orders from nine collinear starts, and its best with opposed spins was then relaxed in r²SCAN0, as were parallel spins. In r²SCAN0 it lies 6.3 meV per Fe below them. In r²SCAN itself, the best order with opposed spins lies 14.1 meV per Fe below parallel spins.", "r²SCAN had relaxed the crystal to 10.13 Å³ per atom.", "Band gap (r²SCAN0): 5.74 eV, direct. That is in the zone of the magnetic cell, which is twice as large as the crystal's primitive cell and folds its bands. On this structure r²SCAN's gap is 1.35 eV, and direct."]}, "run_times": {"this_calculation": ["r²SCAN single point, 10 runs: from 8 s (18 atoms, 36 k-points, light settings) to 23 s (36 atoms, 18 k-points, spin-polarised, light settings) on 4 vCPUs, summing to 2.4 min.", "r²SCAN single point, 11 runs (spin-polarised): from 5 s (36 atoms, 24 k-points) to 24 s (36 atoms, 120 k-points) on 16 vCPUs, summing to 2.4 min.", "r²SCAN relaxation, 2 runs (18 atoms, spin-polarised, 8 steps): 10 s (32 k-points) and 13 s (48 k-points) on 16 vCPUs (Intel Xeon).", "r²SCAN0 single point, 2 runs (spin-polarised): 63 s (18 atoms, 48 k-points) and 76 s (36 atoms, 24 k-points) on 16 vCPUs.", "PBEsol+U single point, 4 runs (spin-polarised): from 8 s to 18 s (both of those: 36 atoms, 8 k-points) on 4 vCPUs (AMD EPYC), summing to 47 s.", "PBEsol+U search for the lowest filling of the orbitals, 2 runs (spin-polarised, light settings): 30 s (18 atoms, 18 k-points) and 42 s (36 atoms, 8 k-points) on 4 vCPUs (AMD EPYC).", "r²SCAN0 single point, 2 runs (spin-polarised): 2.1 min (18 atoms, 48 k-points) and 16 min (36 atoms, 24 k-points) on 16 vCPUs (AMD EPYC).", "r²SCAN0 relaxation, 2 runs (spin-polarised): 3.1 min (36 atoms, 24 k-points, 6 steps) and 3.6 min (18 atoms, 48 k-points, 5 steps) on 16 vCPUs.", "r²SCAN single point with band energies, 2 runs (36 atoms, 120 k-points, spin-polarised): 14 s (bands at 18 k-points) and 25 s (bands at 75 k-points) on 16 vCPUs (AMD EPYC).", "r²SCAN0 single point with band energies (36 atoms, 3×3×3 k-mesh, bands at 1 k-point, spin-polarised): 62 s on 16 vCPUs (AMD EPYC).", "Together these used 8.6 vCPU-hours."]}}